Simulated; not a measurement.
{"formula": "In2Te3", "space_group": "Cc", "property": "surface energy and band edges", "of": {"face": "(0 0 1)", "terminations": ["Te, with 2 Te at 0.31 Å beneath it as cut", "2 In, with 2 Te at 0.80 Å beneath it as cut"]}, "method": {"name": "r²SCAN+rVV10 on a slab", "program": "dft"}, "notes": ["The cut breaks 4.0 In–Te (2.83 to 2.85 Å) bonds per nm², for the two new faces together.", "The slab's two sides differ, so its energy and stress are their means, and any pair of numbers is in the order of the terminations.", "The slab is bare and stoichiometric. A learned potential (PET-OMat) chose its cut.", "The values leave out spin–orbit coupling.", "The remaining notes are on the crystal's structure and ground state.", "Without spin–orbit coupling, a narrow gap in r²SCAN+rVV10 of a compound of Sb, Te, Hg or Tl can be too wide as well as too narrow.", "With spin–orbit coupling a gap in r²SCAN+rVV10 is usually too narrow, so it needn't be nearer the real one than the gap without."], "caution": "Some of these results are doubtful; see the notes after them.", "structure": {"cell": {"a": 13.137, "b": 7.614, "c": 8.373, "beta": 120.33}, "sites": [["In", "4a", 0, 0.0663, 0], ["In", "4a", 0.1612, 0.4068, 0.4978], ["Te", "4a", 0.0127, 0.4236, 0.1094], ["Te", "4a", 0.2194, 0.0806, 0.6531], ["Te", "4a", 0.3605, 0.3752, 0.1109]], "relaxed_in": "r²SCAN+rVV10", "starting_structure": "a calculated one from the Open Quantum Materials Database", "slab": {"atoms": 30, "thickness_A": 21.7, "surface_cell": {"a": 7.59, "b": 7.59, "gamma": 119.8}}}, "values": {"mean_surface_energy_J_per_m2": null, "ionisation_energy_eV": null, "electron_affinity_eV": null}, "ground_state": {"method": "r²SCAN+rVV10", "program": "dft", "energy_above_hull_meV_per_atom": 7, "magnetic_order": "none"}, "notes_on_the_results": {"notes": ["As cut, the slab has an electric field inside, from a polar cut or from charge that passes between its sides, and it wasn't relaxed. Another termination of this face needn't have one. Such a field tilts a slab's levels, and makes its energy depend on its thickness. So its figures are unreliable, and none is given as a value.", "The remaining notes are on the crystal's structure and ground state.", "The crystal lies 7 meV per atom above another structure of this formula, one from our own calculations in space group Cc too but with its atoms arranged differently."], "on_the_method": {"known_error": "None applies, since it gives no value."}}, "run_times": {"this_property": ["The learned potential PET-OMat, first guess at the structure, which DFT may not use (10 atoms): 9 s on 4 vCPUs (AMD EPYC).", "The learned potential PET-OMat, screening and relaxations of candidate slabs, 4 runs (at most 128 atoms): from 66 s (1 face) to 6.3 min (14 faces) on 16 vCPUs (AMD EPYC), summing to 10 min.", "r²SCAN+rVV10 single point, 33 runs: from 14 s (10 atoms, 120 k-points) to 8.5 min (100 atoms, 16 k-points, cell with vacuum) on 16 vCPUs (AMD EPYC), summing to 56 min.", "r²SCAN+rVV10 single point, 2 runs (10 atoms): 23 s (80 k-points) and 42 s (96 k-points) on 4 vCPUs (AMD EPYC).", "r²SCAN+rVV10 relaxation in a fixed cell, 12 runs (cell with vacuum): from 30 s (20 atoms, 9 k-points, 6 steps) to 8.9 min (100 atoms, 4 k-points, 11 steps) on 16 vCPUs (AMD EPYC), summing to 25 min.", "r²SCAN+rVV10 single point with band energies, 5 runs (cell with vacuum): from 2.4 min (30 atoms, 56 k-points, bands at 20 k-points) to 9.1 min (100 atoms, 6 k-points, bands at 14 k-points) on 16 vCPUs (AMD EPYC), summing to 21 min.", "r²SCAN+rVV10 single point with band energies, 2 runs (10 atoms, bands at 1 k-point): 15 s (48 k-points) and 21 s (60 k-points) on 4 vCPUs (AMD EPYC).", "HSE06 single point with band energies (10 atoms, 48 k-points, bands at 1 k-point): 32 s on 16 vCPUs (AMD EPYC).", "HSE06 single point, 3 runs (cell with vacuum): from 76 s (20 atoms, 9 k-points) to 2.4 min (40 atoms, 4 k-points) on 16 vCPUs (AMD EPYC), summing to 5.0 min.", "Together these used 31 vCPU-hours.", "These runs were for 6 cuts of its faces together."]}}